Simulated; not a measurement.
{"formula": "ZnBr2", "space_group": "I4_1/acd", "property": "relaxed structure and ground state", "method": {"name": "BEEF-vdW", "program": "VASP 6.6.1", "in_general": "The crystal is relaxed with density functional theory in VASP, a plane-wave PAW code, using BEEF-vdW, a nonlocal van der Waals functional that was trained on molecules, solids and surfaces, with spin. DFT starts from a learned potential's guess (PET-MAD or PET-OMat) where that lies near the starting structure, and from the starting structure too where the guess goes far. A few collinear magnetic orders are tried wherever a moment survives, and the relaxation keeps the starting symmetry unless such an order lowers it. All this is at 0 K, for perfectly ordered crystals, without zero-point energy, spin–orbit coupling or a Hubbard U. VASP gives the energies, forces and stresses, and our own optimiser moves the atoms and the cell, with the stress corrected for the finite cutoff."}, "structure": {"origin_choice": 2, "cell": {"a": 12.159, "c": 21.948}, "sites": [["Zn", "32g", 0.1014, 0.1248, 0.3118], ["Br", "16d", 0, 0.25, 0.0063], ["Br", "16e", 0.2169, 0, 0.25], ["Br", "32g", 0.0219, 0.0142, 0.8758]], "relaxed_in": "BEEF-vdW", "starting_structure": "a measured one from the Crystallography Open Database", "before_relaxation": {"space_group": "I4_1/acd", "origin_choice": 2, "cell": {"a": 11.389, "c": 21.773}, "sites": [["Zn", "32g", 0.1112, 0.1243, 0.3123], ["Br", "16d", 0, 0.25, 0.0043], ["Br", "16e", 0.2366, 0, 0.25], ["Br", "32g", 0.0135, 0.0028, 0.8754]]}}, "values": {"volume_Å3_per_atom": 33.8, "density_g_per_cm3": 3.69, "formation_energy_eV_per_atom": -0.934, "band_gap_eV": 3.28, "least_direct_gap_eV": 3.28, "magnetic_order": "none"}, "measured": ["Measured at an unlisted temperature: a = 11.389 Å and c = 21.773 Å (Zeitschrift für Kristallographie 166, 189, 1984; COD 8104393). The relaxed volume is 14.9% larger. In the measured cell, the relaxed fractional coordinates put every atom within 0.23 Å of its measured place."], "notes_on_the_results": {"notes": ["Relaxed ZnBr₂: space group I4_1/acd, 48 atoms in the primitive cell, 33.80 Å³ per atom, 3.69 g/cm³", "Neighbours: Zn has 4 Br (2 at 2.46 and 2 at 2.47 Å) [ZnBr₄ tetrahedron, angles 104 to 112°]. Br1 has 2 Zn at 2.46 Å (105° apart). Br2 has 2 Zn at 2.47 Å (111° apart). Br3 has 2 Zn at 2.46 and 2.47 Å (105° apart). The shortest Zn–Zn distance is 3.92 Å.", "DFT ends in this structure both from the starting structure and from a learned potential's guess.", "Formation energy: −0.934 eV per atom, from hcp Zn (space group P6_3/mmc) and solid Br₂ (space group Cmce).", "Magnetism: no moments survive from a start with parallel spins.", "Band gap (BEEF-vdW): 3.28 eV, direct, at Γ."]}, "run_times": {"this_calculation": ["The learned potential PET-MAD, first guess at the structure, which DFT may not use (48 atoms): 23 s on 4 vCPUs (AMD EPYC).", "VASP, BEEF-vdW single point, 3 runs (48 atoms): from 5.3 min to 10 min (both of those: 9 k-points, spin-polarised, light settings) on 32 vCPUs, summing to 25 min.", "The learned potential PET-OMat, finite-difference Hessian to precondition DFT's relaxation, 3 runs (48 atoms): 9 to 13 s each on 4 vCPUs (AMD EPYC), summing to 32 s.", "VASP, BEEF-vdW relaxation, 3 runs (48 atoms): from 14 min (4 k-points, 3 steps) to 43 min (4 k-points, 8 steps) on 32 vCPUs, summing to 74 min.", "VASP, BEEF-vdW single point with band energies (48 atoms, 2×2×2 k-mesh, bands at 18 k-points): 18 min on 32 vCPUs (Intel Xeon).", "Together these used 62 vCPU-hours."]}}